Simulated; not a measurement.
{"formula": "Cs4CdU3O12", "space_group": "Im-3m", "property": "effective masses", "method": {"name": "r²SCAN without spin–orbit coupling or phonons, as the bare bands' conductivity masses, averaged over each edge's carriers at 300 K", "program": "The DFT code and BoltzTraP2 26.3.1"}, "notes": ["The distance to the next band is the least at one k-point, among the states within 0.1 eV of the edge.", "A density-of-states mass gives the effective density of states at 300 K, and can lie under the conductivity mass where a band isn't parabolic.", "The calculated cell is nearly 4 copies of a smaller one. That folds the bands, so the next band can be the same one, brought from another wavevector.", "In reality an actinide's 5f bands are much changed by spin–orbit coupling and by correlation, which are left out, so the figures for any edge that is made of them are only a rough guide.", "The remaining notes are on the crystal's structure and ground state.", "Where empty 5f levels set the gap, that in r²SCAN can be far narrower than a hybrid functional's, and we haven't tested it against measurement.", "With spin–orbit coupling a gap in r²SCAN is usually too narrow, so it needn't be nearer the real one than the gap without."], "caution": "Some of these results are doubtful; see the notes after them.", "structure": {"cell": {"a": 8.788}, "sites": [["Cs", "8c", 0.25, 0.25, 0.25], ["Cd", "2a", 0, 0, 0], ["U", "6b", 0, 0.5, 0.5], ["O", "12d", 0.25, 0, 0.5], ["O", "12e", 0.2776, 0, 0]], "relaxed_in": "r²SCAN", "starting_structure": "a calculated one from the Alexandria database"}, "values": {"electron_mass_mₑ": 43, "electron_density_of_states_mass_mₑ": 28, "effective_density_of_conduction_states_at_300_K_per_cm3": 3.7e+21, "distance_to_the_next_conduction_band_eV": 0.0, "hole_mass_mₑ": 2.8, "hole_density_of_states_mass_mₑ": 9.1, "effective_density_of_valence_states_at_300_K_per_cm3": 6.9e+20, "distance_to_the_next_valence_band_eV": 0.0}, "ground_state": {"method": "r²SCAN", "program": "dft", "energy_above_hull_meV_per_atom": 30, "magnetic_order": "none"}, "notes_on_the_results": {"notes": ["Three bands meet at the conduction bottom, to within 5 meV."], "on_the_method": {"known_error": "We have no test on bands as narrow as its electrons', whose masses depend strongly on the functional, and whose real carriers often hop as small polarons."}}, "run_times": {"this_property": ["r²SCAN single point with band energies (20 atoms, 3×3×3 k-mesh, bands at 16 k-points): 21 s on 4 vCPUs (Intel Xeon).", "r²SCAN single point with band energies, 4 runs (20 atoms, 3×3×3 k-mesh): from 21 s (bands at 183 k-points) to 52 s (bands at 320 k-points) on 16 vCPUs (Intel Xeon), summing to 2.2 min.", "BoltzTraP2, band interpolation and Boltzmann transport (20 atoms, 12 bands, 255 irreducible k-points): 5 s on 4 vCPUs (AMD EPYC).", "Together these used 37 vCPU-minutes."]}}